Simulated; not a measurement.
{"formula": "Zr2Pt3Au3", "space_group": "R32", "property": "Bader charges", "method": {"name": "r²SCAN, with Bader's analysis of the density", "program": "our DFT code", "known_error": "In our tests on over 100 crystals, our DFT code's and VASP's mean charges of an element differed by 0.01 e in the median, and by about 0.3 e at most, in perchlorates, where our DFT code's match a calculation with all the electrons."}, "notes": ["A Bader charge is not an oxidation state: in a salt it's usually smaller, and in an alloy it also counts how the atoms share the space.", "Our own script averages the atoms' charges, and gives any maximum of the density on a bond between two like atoms of a non-metal or metalloid to those atoms.", "Electrons between the atoms, as in an electride, count as an atom's unless the density has a maximum there.", "The values leave out spin–orbit coupling."], "structure": {"cell": {"a": 7.702, "c": 8.255}, "sites": [["Zr", "6c", 0, 0, 0.2205], ["Pt", "9d", 0.2941, 0, 0], ["Au", "9e", 0.7476, 0, 0.5]], "relaxed_in": "r²SCAN", "starting_structure": "a calculated one from the Alexandria database"}, "values": {"mean_charges_e": {"Zr": 1.9, "Pt": -0.8, "Au": -0.47}, "mean_basin_volumes_Å3": {"Zr": 12.8, "Pt": 19.5, "Au": 19.1}}, "ground_state": {"method": "r²SCAN", "program": "our DFT code", "energy_above_hull_meV_per_atom": 60, "magnetic_order": "none"}, "run_times": {"this_property": ["Our DFT code, r²SCAN single point with Bader charges (8 atoms, 686 k-points): 42 s on 4 vCPUs (AMD EPYC)."]}}